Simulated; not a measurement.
{"property": "hyperfine couplings of a paramagnetic defect, as ESR and ENDOR would see them", "host": "α-quartz SiO₂", "formula": "SiO2", "defect": "Ga on a site of Si next to an interstitial Cu", "symbol": "Ga_Si–Cu_i", "charge": -1, "spin_S": "1/2", "method": "Every coupling is calculated by DFT, and not measured, in the plane-wave PAW program VASP 6.6.1 (a patched build), with the tensors as in Szász, Hornos, Marsman and Gali (Phys. Rev. B 88, 075202). Each is under its method's name: the screened hybrid HSE06; DD-PBE0, an unscreened hybrid with a share of 1/ε∞ = 0.417 of exact exchange (with ε∞ from r²SCAN in our DFT code); the meta-GGA r²SCAN; or the GGA PBEsol. With less exact exchange a trapped carrier tends to spread further. The cell has 144 sites, on r²SCAN's lattice from our DFT code, with the Γ point alone, a cutoff of 450 eV and the PAW files Cu_pv, Ga_d_GW, O and Si_GW. The starting structure and the spin came from an earlier search over sites, shapes and spins, in r²SCAN and HSE06 in our DFT code. HSE06 relaxed it at that spin, aiming at forces under 0.05 eV/Å. Each method was then made self-consistent at that one structure and spin, from HSE06's orbitals. The contact term includes VASP's perturbative term for the core's polarisation at Cu and O, which VASP finds with a GGA's potential in every method. It leaves out the frozen core's polarisation at Ga and Si. The calculation is scalar-relativistic, with no spin–orbit coupling, and so has no g shift and no orbital term. It has no vibrations either. Nuclear spins, moments and abundances are from EasySpin's table, after Stone (IAEA INDC(NDS)-0658 and 0650).", "lab_check": "For transition-metal guests' own nuclei, the method missed its check against 28 measured couplings: HSE06's median error in a coupling's size was 39%, with 8 within 30%. DD-PBE0's was 39%, r²SCAN's 51% and PBEsol's 48%. Even the 16 d³ and d⁵ ions of V to Fe, which have little orbital moment, were all too small in size in HSE06, by 30 to 57%. The 5 d⁷ and d⁸ ions of Co, Ni and Cu, whose orbital term is left out, were all too large, by 15 to 216%. For nuclei other than transition-metal guests' own, the method passed its check against 73 measured couplings of 45 centres: HSE06's median error in a coupling's size was 7%, with 65 within 30%. DD-PBE0's was 7%, r²SCAN's 10% and PBEsol's 19%. HSE06's median error in 16 measured quadrupole couplings' sizes was 8%, and 58 of 71 centres had the point group of their source's model. Signs weren't checked, and many of the measured values were read from abstracts or from others' tables. Another 8 measured centres have no finished calculation.", "known_error": "In tests in HSE06 on a few centres, the largest coupling of the atom with the most spin changed by up to 7% in a cell twice as large (5 centres, in SiC, AlN, Si₃N₄ and HfO₂), by up to 3% with a higher cutoff and finer grids (9 centres), and by under 1% when relaxed further (10). In the first two of those tests, weaker couplings changed by up to 11% and 6%. All of those were at the Γ point. For five more centres in smaller cells of InGaZnO₄, In₂O₃ and ZnO, three of them at a mean-value point, the higher cutoff and finer grids changed none by over 4%. In narrower gaps the spin reaches further, and the errors are larger: for Se⁺ in Si, in PBEsol, 512 sites on a mesh changed the nearest Si's coupling by about 20%, and a weaker one by over a factor of two. Each PAW file was tested on a few small radicals or free ions, against all-electron X2C in PySCF in the same functional, with the coupling's operator by our own code. Each isotope below has VASP's error in a for the worst test with s-like spin, and for the worst with pure p or d spin, whose a comes from polarisation alone, where there was such a test. Those errors are percentages of the all-electron HSE06 value, and a positive one lies on the side away from zero. With p or d spin, much of r²SCAN's and PBEsol's difference from HSE06 in a is this error in the core's treatment, so b and the atoms' spins compare the functionals more fairly. The field gradients weren't tested in that way. Quadrupole couplings of B, Zn, Ga, Ge and In may be somewhat off. Searching 61 defects again, with three times the random moves, found a lower state at 7 of their 183 stable charges (4%).", "definitions": "Couplings are for H = S·A·I, with the state's whole spin S, and include the sign of the isotope's magnetic moment. The isotropic part a is the contact term. The axial part b is half of the dipolar principal value of largest size, so an axial tensor has a + 2b along its axis and a − b across it. At g = 2, 28.0 MHz splits a line by 1 mT. Vzz is the electric field gradient's principal value of largest size, and η is |Vxx − Vyy|/|Vzz|. In the methods other than HSE06, b and Vzz are from the principal values whose axes lie nearest to HSE06's. An atom's spin is the net spin, in electrons, of all the space that is nearer to it than to any other atom, so a vacancy's is shared among its neighbours. The parts by angular momentum are those within its PAW sphere, which misses much of a diffuse orbital and can take in some of a neighbour's. Places are in Å from the defect's middle. They and the axes are in the Cartesian frame of the primitive cell below. A small v is a vacancy.", "notes": ["In the search this charge was never the lowest, at any Fermi level in the gap, so it would be seen only out of equilibrium, as after light or irradiation."], "structure_in_HSE06": {"in_words": "One Ga lies on a 4-fold site of Si, with 4 O at 1.77 to 1.85 Å. One Cu lies between the sites, with 2 O at 1.96 to 2.29 Å and 1 Si at 2.34 Å. Those two atoms are 2.82 Å apart.", "atoms_as_element_x_y_z_spin": ["Ga 0.35 1.26 -0.52 0.00", "Cu -0.35 -1.26 0.52 0.35", "O -0.30 2.79 -1.13 0.00", "O 1.98 1.41 0.19 0.00", "O 0.25 -0.12 -1.69 0.01", "O -0.80 0.64 0.79 0.03", "Si 0.24 -3.38 1.31 0.21"]}, "spin_on_all_atoms_by_element": {"HSE06": {"Cu": 0.35, "Ga": 0.0, "O": 0.43, "Si": 0.22}, "DD-PBE0": {"Cu": 0.35, "Ga": 0.0, "O": 0.41, "Si": 0.24}, "r²SCAN": {"Cu": 0.36, "Ga": 0.0, "O": 0.43, "Si": 0.21}, "PBEsol": {"Cu": 0.36, "Ga": 0.0, "O": 0.45, "Si": 0.19}}, "isotopes": {"⁶³Cu": {"I": "3/2", "γ/2π_MHz/T": 11.3, "Q_barn": -0.22, "natural_abundance_percent": 69.17, "tests_on_radicals": {"with pure d spin": {"all_electron_a_in_HSE06_MHz": -367, "VASP's_error_percent": {"HSE06": -21, "r²SCAN": 2}}, "with s-like spin": {"all_electron_a_in_HSE06_MHz": 5937, "VASP's_error_percent": {"HSE06": 1, "r²SCAN": 1, "PBEsol": 3}}, "VASP's_error_in_b_in_HSE06_percent": 6}}, "⁶⁹Ga": {"I": "3/2", "γ/2π_MHz/T": 10.248, "Q_barn": 0.171, "natural_abundance_percent": 60.108, "tests_on_radicals": {"with s-like spin": {"all_electron_a_in_HSE06_MHz": 1783, "VASP's_error_percent": {"HSE06": -1, "r²SCAN": -3, "PBEsol": 0}}, "with pure p spin": {"all_electron_a_in_HSE06_MHz": -310, "VASP's_error_percent": {"HSE06": 22, "r²SCAN": 31, "PBEsol": 5}}, "VASP's_error_in_b_in_HSE06_percent": -2}}, "²⁹Si": {"I": "1/2", "γ/2π_MHz/T": -8.465, "natural_abundance_percent": 4.6832, "tests_on_radicals": {"with s-like spin": {"all_electron_a_in_HSE06_MHz": -416, "VASP's_error_percent": {"HSE06": 1, "r²SCAN": -5, "PBEsol": 2}}, "with pure p spin": {"all_electron_a_in_HSE06_MHz": -145, "VASP's_error_percent": {"HSE06": 3, "r²SCAN": -15, "PBEsol": 8}}, "VASP's_error_in_b_in_HSE06_percent": -1}}, "¹⁷O": {"I": "5/2", "γ/2π_MHz/T": -5.774, "Q_barn": -0.0256, "natural_abundance_percent": 0.038, "tests_on_radicals": {"with s-like spin": {"all_electron_a_in_HSE06_MHz": -275, "VASP's_error_percent": {"HSE06": 3, "r²SCAN": 15, "PBEsol": 6}}, "with pure p spin": {"all_electron_a_in_HSE06_MHz": -58.8, "VASP's_error_percent": {"HSE06": 5, "r²SCAN": 69, "PBEsol": 19}}, "VASP's_error_in_b_in_HSE06_percent": 2}}}, "about_the_shells": "No symmetry was imposed on the runs. The approximate point group has those of the crystal's operations that keep the nearby atoms within 0.07 Å (0.2 Å in a flexible network, if its bonds match), and the main spins and their couplings within 15%, in HSE06 or on a mesh if one was run. Spins and tensors are averaged over it, since the supercell and its k-point often have less symmetry than the defect. Where they split like nuclei by more than that, the group found is too low. A shell is the nuclei of one element that lie about as far from the defect's middle and whose principal values match within about 5% of the largest, by symmetry or by chance. Its values are their mean, and its place, neighbours and axis are those of one of them. Only the defect's own atoms, those with the most spin and the most strongly coupled are given, and none that lies nearly as close to the defect's image in the next cell. The values are for one frozen structure, whose spin can be gathered on fewer atoms than ESR finds. A real centre that hops or tunnels between like distortions shows their average, and one on another of the host's sites may differ.", "approximate_point_group": "C1", "shells": [{"nucleus": "⁶³Cu", "count": 1, "role": "the defect's own and the one with the most spin in HSE06", "place_Å": "-0.35 -1.26 0.52", "neighbours": "2 O at 1.96 to 2.29 Å and 1 Si at 2.34 Å", "spin_on_each_atom": {"HSE06": 0.351, "DD-PBE0": 0.345, "r²SCAN": 0.357, "PBEsol": 0.358}, "spin_in_its_sphere_in_HSE06": {"s": 0.118, "p": 0.027}, "isotropic_a_MHz": {"HSE06": 3138, "DD-PBE0": 3042, "r²SCAN": 3242, "PBEsol": 3175}, "core's_part_of_a_in_HSE06_MHz": 11.7, "axial_b_MHz": {"HSE06": 42.0, "DD-PBE0": 47.8, "r²SCAN": 40.1, "PBEsol": 32.8}, "principal_values_in_HSE06_MHz": [3222, 3116, 3076], "axis_of_b_in_HSE06": "-0.48 0.74 -0.48", "quadrupole_coupling_eQVzz/h_MHz": {"HSE06": 42.0, "DD-PBE0": 49.0, "r²SCAN": 37.9, "PBEsol": 29.3}, "η_in_HSE06": 0.45}, {"nucleus": "⁶⁹Ga", "count": 1, "role": "the defect's own", "place_Å": "0.35 1.26 -0.52", "from_the_nearest_atom_with_the_most_spin_Å": 2.82, "neighbours": "4 O at 1.77 to 1.85 Å", "spin_on_each_atom": {"HSE06": 0.002, "DD-PBE0": 0.001, "r²SCAN": 0.002, "PBEsol": 0.003}, "isotropic_a_MHz": {"HSE06": 7.04, "DD-PBE0": 2.95, "r²SCAN": 13.4, "PBEsol": 20.5}, "axial_b_MHz": {"HSE06": 0.27, "DD-PBE0": 0.27, "r²SCAN": 0.25, "PBEsol": 0.28}, "principal_values_in_HSE06_MHz": [7.58, 6.8, 6.74], "axis_of_b_in_HSE06": "0.18 0.89 -0.42", "quadrupole_coupling_eQVzz/h_MHz": {"HSE06": 26.3, "DD-PBE0": 26.8, "r²SCAN": 25.6, "PBEsol": 25.5}, "η_in_HSE06": 0.82}, {"nucleus": "²⁹Si", "count": 1, "place_Å": "0.24 -3.38 1.31", "from_the_nearest_atom_with_the_most_spin_Å": 2.34, "neighbours": "4 O at 1.64 to 1.72 Å and 1 Cu at 2.34 Å", "spin_on_each_atom": {"HSE06": 0.205, "DD-PBE0": 0.226, "r²SCAN": 0.188, "PBEsol": 0.159}, "spin_in_its_sphere_in_HSE06": {"s": 0.032, "p": 0.052, "d": 0.024}, "isotropic_a_MHz": {"HSE06": -300, "DD-PBE0": -332, "r²SCAN": -264, "PBEsol": -231}, "axial_b_MHz": {"HSE06": -21.1, "DD-PBE0": -23.9, "r²SCAN": -19.3, "PBEsol": -15.4}, "principal_values_in_HSE06_MHz": [-342, -281, -278], "axis_of_b_in_HSE06": "-0.19 0.95 -0.26"}, {"nucleus": "¹⁷O", "count": 1, "place_Å": "-0.80 -3.43 -0.05", "from_the_nearest_atom_with_the_most_spin_Å": 2.29, "neighbours": "2 Si at 1.60 to 1.72 Å and 1 Cu at 2.29 Å", "spin_on_each_atom": {"HSE06": 0.144, "DD-PBE0": 0.143, "r²SCAN": 0.148, "PBEsol": 0.145}, "spin_in_its_sphere_in_HSE06": {"s": 0.02, "p": 0.098}, "isotropic_a_MHz": {"HSE06": -187, "DD-PBE0": -196, "r²SCAN": -189, "PBEsol": -171}, "core's_part_of_a_in_HSE06_MHz": 14.8, "axial_b_MHz": {"HSE06": -21.3, "DD-PBE0": -21.2, "r²SCAN": -21.7, "PBEsol": -20.7}, "principal_values_in_HSE06_MHz": [-230, -167, -165], "axis_of_b_in_HSE06": "0.23 0.85 0.47", "quadrupole_coupling_eQVzz/h_MHz": {"HSE06": -4.74, "DD-PBE0": -4.85, "r²SCAN": -4.52, "PBEsol": -4.42}, "η_in_HSE06": 0.29}, {"nucleus": "¹⁷O", "count": 1, "place_Å": "0.51 -2.60 2.78", "from_the_nearest_atom_with_the_most_spin_Å": 2.77, "neighbours": "2 Si at 1.61 to 1.69 Å", "spin_on_each_atom": {"HSE06": 0.119, "DD-PBE0": 0.124, "r²SCAN": 0.115, "PBEsol": 0.108}, "spin_in_its_sphere_in_HSE06": {"s": 0.01, "p": 0.082}, "isotropic_a_MHz": {"HSE06": -94.7, "DD-PBE0": -106, "r²SCAN": -90.0, "PBEsol": -75.1}, "core's_part_of_a_in_HSE06_MHz": 13.7, "axial_b_MHz": {"HSE06": -18.2, "DD-PBE0": -19.1, "r²SCAN": -17.7, "PBEsol": -16.0}, "principal_values_in_HSE06_MHz": [-131, -77.0, -76.0], "axis_of_b_in_HSE06": "0.34 -0.37 0.86", "quadrupole_coupling_eQVzz/h_MHz": {"HSE06": -4.81, "DD-PBE0": -4.92, "r²SCAN": -4.56, "PBEsol": -4.49}, "η_in_HSE06": 0.34}, {"nucleus": "¹⁷O", "count": 1, "place_Å": "-0.80 0.64 0.79", "from_the_nearest_atom_with_the_most_spin_Å": 1.96, "neighbours": "1 Si at 1.60 Å, 1 Ga at 1.85 Å and 1 Cu at 1.96 Å", "spin_on_each_atom": {"HSE06": 0.025, "DD-PBE0": 0.021, "r²SCAN": 0.03, "PBEsol": 0.035}, "spin_in_its_sphere_in_HSE06": {"s": 0.005, "p": 0.015}, "isotropic_a_MHz": {"HSE06": -42.1, "DD-PBE0": -34.8, "r²SCAN": -50.9, "PBEsol": -58.5}, "core's_part_of_a_in_HSE06_MHz": 1.95, "axial_b_MHz": {"HSE06": -3.76, "DD-PBE0": -3.35, "r²SCAN": -4.38, "PBEsol": -4.57}, "principal_values_in_HSE06_MHz": [-49.7, -38.6, -38.2], "axis_of_b_in_HSE06": "-0.39 0.90 -0.17", "quadrupole_coupling_eQVzz/h_MHz": {"HSE06": -4.17, "DD-PBE0": -4.26, "r²SCAN": -3.9, "PBEsol": -3.87}, "η_in_HSE06": 0.91}, {"nucleus": "¹⁷O", "count": 1, "place_Å": "1.71 -3.75 0.68", "from_the_nearest_atom_with_the_most_spin_Å": 3.24, "neighbours": "2 Si at 1.60 to 1.64 Å", "spin_on_each_atom": {"HSE06": 0.037, "DD-PBE0": 0.039, "r²SCAN": 0.036, "PBEsol": 0.034}, "spin_in_its_sphere_in_HSE06": {"s": 0.003, "p": 0.021}, "isotropic_a_MHz": {"HSE06": -26.3, "DD-PBE0": -27.9, "r²SCAN": -25.9, "PBEsol": -23.2}, "core's_part_of_a_in_HSE06_MHz": 3.56, "axial_b_MHz": {"HSE06": -5.11, "DD-PBE0": -5.41, "r²SCAN": -5.14, "PBEsol": -4.44}, "principal_values_in_HSE06_MHz": [-36.5, -21.3, -21.1], "axis_of_b_in_HSE06": "-0.57 0.82 0.02", "quadrupole_coupling_eQVzz/h_MHz": {"HSE06": -5.23, "DD-PBE0": -5.32, "r²SCAN": -4.97, "PBEsol": -4.96}, "η_in_HSE06": 0.4}, {"nucleus": "¹⁷O", "count": 1, "place_Å": "2.18 -0.61 1.98", "from_the_nearest_atom_with_the_most_spin_Å": 3.0, "neighbours": "2 Si at 1.62 Å", "spin_on_each_atom": {"HSE06": 0.022, "DD-PBE0": 0.022, "r²SCAN": 0.022, "PBEsol": 0.023}, "spin_in_its_sphere_in_HSE06": {"s": 0.002, "p": 0.007}, "isotropic_a_MHz": {"HSE06": -17.9, "DD-PBE0": -17.0, "r²SCAN": -19.0, "PBEsol": -19.7}, "core's_part_of_a_in_HSE06_MHz": 1.0, "axial_b_MHz": {"HSE06": -1.85, "DD-PBE0": -1.86, "r²SCAN": -2.02, "PBEsol": -1.81}, "principal_values_in_HSE06_MHz": [-21.6, -16.1, -16.0], "axis_of_b_in_HSE06": "0.78 0.31 0.54", "quadrupole_coupling_eQVzz/h_MHz": {"HSE06": -5.62, "DD-PBE0": -5.72, "r²SCAN": -5.39, "PBEsol": -5.32}, "η_in_HSE06": 0.11}], "agreement_between_methods": {"about": "Each is against HSE06. The overlap is 1 − Σ|s − s′|/Σ(|s| + |s′|) over all atoms, and is 1 where their spins are the same. The counts and the mean are over the shells above that have a principal value of 5 MHz or more in HSE06, and the mean is of the changes' sizes, in the principal value whose axis lies nearest to that of HSE06's largest.", "DD-PBE0": {"overlap_of_the_atoms'_spins": 0.97, "shells_with_the_same_sign_of_a": "8 of 8", "same_strongest_shell": true, "mean_change_in_the_largest_principal_value_percent": 13}, "r²SCAN": {"overlap_of_the_atoms'_spins": 0.98, "shells_with_the_same_sign_of_a": "8 of 8", "same_strongest_shell": true, "mean_change_in_the_largest_principal_value_percent": 16}, "PBEsol": {"overlap_of_the_atoms'_spins": 0.94, "shells_with_the_same_sign_of_a": "8 of 8", "same_strongest_shell": true, "mean_change_in_the_largest_principal_value_percent": 35}}, "host_crystal": {"space_group": "P3_221", "primitive_cell_Å": ["4.9192 0.0000 0.0000", "-2.4596 4.2602 0.0000", "0.0000 0.0000 5.4160"], "supercell_matrix": [[-2, 1, 0], [-2, -3, 0], [2, 1, 2]], "nearest_image_Å": 13}, "run_times": ["a rough start in PBEsol or PBEsol+U, an HSE06 relaxation, and the couplings in HSE06 and then in the three other methods, in VASP (145 atoms): 4,419 s on 16 vCPUs (AMD EPYC)."]}